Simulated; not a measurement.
{"material": "Ag(001) on W-ended WC(0001) (tungsten carbide structure)", "family": "metal films on conducting carbides and nitrides", "design": {"metal": "Ag(001)", "substrate": "WC(0001):W"}, "interface": "Ag(001) on W-ended WC(0001) (tungsten carbide structure)", "metal_structure": "fcc", "model": "A clean film on a clean face, at 0 K. It is strained to a common cell with at least six of its atoms to a layer, and never to a smaller one or a multiple of that, even where the two lattices match, so it usually meets the face at many different sites. The work of adhesion is the work to part them, or twice the metal's surface energy if that is less. The contact angle follows from it by the Young–Dupré equation.", "method": "r²SCAN+rVV10 with PAW at 450 eV, in the DFT code. The learned potential PET-MAD searched for the face's reconstruction and the film's placing, and DFT relaxed the lowest that it found, with the ceramic's lower half held and the film's outer layers rigid. There is no dipole correction. Each material's crystal and surface energy, and an insulator's band edges, were calculated once beforehand, and aren't among this design's timed runs.", "check_against_measurements": {"summary": "The work of adhesion was compared with published wetting, mostly read at second hand (Samsonov 1980, Xiao 1996, Nicholas 1998, Frage 2002, and others). Nearly all is of liquid drops, whose works were divided by 0.78, the median ratio of the liquids' measured tensions to the calculated surface energies. Only six pairs on these crystals were scored, too few for a verdict. Changes between Ag, Cu, Co and Ni on TiN were 0.89 J/m² off, against 1.68 for predicting none. The one change of substrate was 2.7 J/m² off, against a single doubtful angle for Co on ZrN, so the least change is supported only for a change of metal. On TiN and TiC, Ag, Cu, Co and Sn came out 0.5 to 1.2 J/m² too high. Pairs that reacted in the laboratory or were disputed were left out, though some are allowed here, such as Co on TiC. The angle was not scored, and the height is unchecked. Those six are all on the rock salt structure. Two that were found later, Cu on Mo₂C and Ag on Ti₂SnC, were missed by 0.1 and 0.2 J/m². The second was calculated to wet fully, so its value is just twice silver's surface energy. The other structures are unchecked, as are films of Sb, Bi and compounds.", "properties": {"work of adhesion": {"bar": "missed, with an error in a change of 1.30 J/m² where at most 0.45 was allowed, on 4 independent changes where 8 were needed", "least_change_taken_as_resolved": "1.5 J/m²"}}}, "caution": "Some of these results are doubtful; see the notes after them.", "work_of_adhesion_J_per_m2": 2.59, "work_to_part_J_per_m2": 3.2, "work_to_part_before_sides_relax_J_per_m2": 3.5, "work_to_part_by_PET_MAD_J_per_m2": 2.65, "contact_angle_degrees": 0, "metal_surface_energy_J_per_m2": 1.29, "ceramic_surface_energy_mean_of_both_faces_J_per_m2": 5.39, "first_layer_above_highest_ceramic_atom_angstrom": 2.34, "first_layer_to_nearest_ceramic_atom": {"Ag–W": {"least_angstrom": 2.8, "mean_angstrom": 2.85}, "Ag–C": {"least_angstrom": 3.65, "mean_angstrom": 3.7}}, "area_angstrom2": 87.8, "film_principal_strains": [0.0087, -0.0471], "angle_as_laid_between_film_shortest_in_plane_bond_and_face_shortest_repeat_degrees": 13.9, "k_mesh": [3, 3, 1], "structure_relaxed_by_PET_MAD": {"cell_angstrom": [[-4.36, 7.552, 0.0], [-7.267, -7.552, 0.0], [0.0, 0.0, 26.647]], "elements": ["W", "W", "W", "W", "W", "W", "W", "W", "W", "W", "W", "W", "C", "C", "C", "C", "C", "C", "C", "C", "C", "C", "C", "C", "W", "W", "W", "W", "W", "W", "W", "W", "W", "W", "W", "W", "C", "C", "C", "C", "C", "C", "C", "C", "C", "C", "C", "C", "W", "W", "W", "W", "W", "W", "W", "W", "W", "W", "W", "W", "C", "C", "C", "C", "C", "C", "C", "C", "C", "C", "C", "C", "Ag", "Ag", "Ag", "Ag", "Ag", "Ag", "Ag", "Ag", "Ag", "Ag", "Ag", "Ag", "Ag", "Ag", "Ag", "Ag", "Ag", "Ag", "Ag", "Ag", "Ag", "Ag", "Ag", "Ag", "Ag", "Ag", "Ag", "Ag", "Ag", "Ag", "Ag", "Ag", "Ag", "Ag", "Ag", "Ag", "Ag", "Ag", "Ag", "Ag", "Ag", "Ag", "Ag", "Ag"], "positions_angstrom": [[-8.754, 0.025, 12.298], [-7.282, 2.549, 12.282], [-5.756, 4.999, 12.278], [-7.231, -2.496, 12.29], [-5.867, 0.019, 12.28], [-4.351, 2.465, 12.282], [-2.851, 5.023, 12.296], [-5.814, -5.007, 12.32], [-4.336, -2.48, 12.27], [-2.939, -0.047, 12.271], [-1.452, 2.486, 12.318], [-0.026, -0.012, 12.287], [-8.711, -1.672, 10.905], [-7.295, 0.858, 10.9], [-5.8, 3.344, 10.896], [-7.271, -4.194, 10.916], [-5.813, -1.669, 10.892], [-4.368, 0.827, 10.89], [-2.897, 3.343, 10.911], [-10.194, 0.849, 10.912], [-4.367, -4.181, 10.899], [-2.883, -1.693, 10.885], [-1.463, 0.827, 10.904], [-4.336, 5.864, 10.902], [-8.727, 0.004, 9.474], [-7.27, 2.522, 9.468], [-5.803, 5.029, 9.468], [-7.268, -2.516, 9.473], [-5.82, 0.003, 9.468], [-4.356, 2.514, 9.469], [-2.9, 5.031, 9.475], [-5.818, -5.031, 9.478], [-4.359, -2.516, 9.465], [-2.905, -0.004, 9.466], [-1.452, 2.515, 9.479], [-0.0, -0.001, 9.473], [-8.72, -1.678, 8.089], [-7.267, 0.839, 8.089], [-5.813, 3.356, 8.089], [-7.267, -4.196, 8.089], [-5.813, -1.678, 8.089], [-4.36, 0.839, 8.089], [-2.907, 3.356, 8.089], [-10.173, 0.839, 8.089], [-4.36, -4.196, 8.089], [-2.907, -1.678, 8.089], [-1.453, 0.839, 8.089], [-4.36, 5.874, 8.089], [-8.723, 0.001, 6.59], [-7.27, 2.518, 6.59], [-5.817, 5.036, 6.59], [-7.27, -2.516, 6.59], [-5.817, 0.001, 6.59], [-4.363, 2.518, 6.59], [-2.91, 5.036, 6.59], [-5.817, -5.033, 6.59], [-4.363, -2.516, 6.59], [-2.91, 0.001, 6.59], [-1.456, 2.518, 6.59], [-0.003, 0.001, 6.59], [-8.727, -1.677, 5.5], [-7.273, 0.84, 5.5], [-5.82, 3.357, 5.5], [-7.273, -4.195, 5.5], [-5.82, -1.677, 5.5], [-4.367, 0.84, 5.5], [-2.913, 3.357, 5.5], [-10.18, 0.84, 5.5], [-4.367, -4.195, 5.5], [-2.913, -1.677, 5.5], [-1.46, 0.84, 5.5], [-4.367, 5.874, 5.5], [-11.044, 1.188, 14.789], [-6.478, 8.235, 14.792], [-6.792, 5.375, 14.777], [-9.379, 4.27, 14.81], [-12.054, 3.725, 14.772], [-14.74, 3.295, 14.729], [-9.199, 7.199, 14.796], [-12.248, 6.483, 14.771], [-11.16, -1.579, 14.731], [-10.136, 10.098, 14.765], [-8.38, 1.665, 14.777], [-9.614, 0.042, 16.936], [-12.452, -0.574, 16.99], [-4.728, 4.226, 16.926], [-7.462, 3.488, 16.93], [-10.204, 2.769, 17.022], [-12.948, 2.179, 17.013], [-7.968, 6.261, 17.087], [-10.743, 5.525, 16.958], [-13.573, 4.886, 16.909], [-8.426, 9.038, 16.904], [-11.163, 8.28, 16.917], [-11.322, 1.102, 19.109], [-6.83, 7.967, 19.109], [-6.302, 5.221, 19.109], [-9.076, 4.535, 19.109], [-11.851, 3.848, 19.109], [-14.625, 3.162, 19.109], [-9.604, 7.281, 19.109], [-12.379, 6.594, 19.109], [-10.794, -1.644, 19.109], [-10.133, 10.027, 19.109], [-8.548, 1.789, 19.109], [-9.671, 0.072, 21.147], [-12.445, -0.614, 21.147], [-4.65, 4.192, 21.147], [-7.424, 3.505, 21.147], [-10.199, 2.818, 21.147], [-12.974, 2.132, 21.147], [-7.953, 6.251, 21.147], [-10.728, 5.565, 21.147], [-13.502, 4.878, 21.147], [-8.481, 8.997, 21.147], [-11.256, 8.311, 21.147]]}, "structure_relaxed_by_DFT": {"cell_angstrom": [[-4.36, 7.552, 0.0], [-7.267, -7.552, 0.0], [0.0, 0.0, 26.647]], "elements": ["W", "W", "W", "W", "W", "W", "W", "W", "W", "W", "W", "W", "C", "C", "C", "C", "C", "C", "C", "C", "C", "C", "C", "C", "W", "W", "W", "W", "W", "W", "W", "W", "W", "W", "W", "W", "C", "C", "C", "C", "C", "C", "C", "C", "C", "C", "C", "C", "W", "W", "W", "W", "W", "W", "W", "W", "W", "W", "W", "W", "C", "C", "C", "C", "C", "C", "C", "C", "C", "C", "C", "C", "Ag", "Ag", "Ag", "Ag", "Ag", "Ag", "Ag", "Ag", "Ag", "Ag", "Ag", "Ag", "Ag", "Ag", "Ag", "Ag", "Ag", "Ag", "Ag", "Ag", "Ag", "Ag", "Ag", "Ag", "Ag", "Ag", "Ag", "Ag", "Ag", "Ag", "Ag", "Ag", "Ag", "Ag", "Ag", "Ag", "Ag", "Ag", "Ag", "Ag", "Ag", "Ag", "Ag", "Ag"], "positions_angstrom": [[-8.735, 0.019, 12.262], [-7.254, 2.517, 12.264], [-5.804, 5.019, 12.268], [-7.261, -2.502, 12.282], [-5.815, -0.012, 12.282], [-4.342, 2.507, 12.279], [-2.908, 5.033, 12.271], [-5.816, -5.026, 12.272], [-4.376, -2.511, 12.281], [-2.905, -0.008, 12.28], [-1.45, 2.512, 12.281], [-0.008, 0.007, 12.275], [-8.722, -1.673, 10.918], [-7.266, 0.839, 10.916], [-5.802, 3.35, 10.912], [-7.269, -4.189, 10.922], [-5.817, -1.677, 10.909], [-4.36, 0.832, 10.922], [-2.9, 3.354, 10.918], [-10.182, 0.846, 10.91], [-4.358, -4.191, 10.918], [-2.907, -1.684, 10.922], [-1.456, 0.838, 10.917], [-4.359, 5.875, 10.916], [-8.721, 0.002, 9.463], [-7.266, 2.518, 9.463], [-5.813, 5.034, 9.464], [-7.268, -2.516, 9.465], [-5.814, 0.0, 9.465], [-4.358, 2.515, 9.465], [-2.906, 5.035, 9.464], [-5.814, -5.031, 9.464], [-4.36, -2.517, 9.465], [-2.907, -0.002, 9.466], [-1.453, 2.518, 9.466], [-0.002, 0.001, 9.464], [-8.72, -1.678, 8.089], [-7.267, 0.839, 8.089], [-5.813, 3.356, 8.089], [-7.267, -4.196, 8.089], [-5.813, -1.678, 8.089], [-4.36, 0.839, 8.089], [-2.907, 3.356, 8.089], [-10.173, 0.839, 8.089], [-4.36, -4.196, 8.089], [-2.907, -1.678, 8.089], [-1.453, 0.839, 8.089], [-4.36, 5.874, 8.089], [-8.723, 0.001, 6.59], [-7.27, 2.518, 6.59], [-5.817, 5.036, 6.59], [-7.27, -2.516, 6.59], [-5.817, 0.001, 6.59], [-4.363, 2.518, 6.59], [-2.91, 5.036, 6.59], [-5.817, -5.033, 6.59], [-4.363, -2.516, 6.59], [-2.91, 0.001, 6.59], [-1.456, 2.518, 6.59], [-0.003, 0.001, 6.59], [-8.727, -1.677, 5.5], [-7.273, 0.84, 5.5], [-5.82, 3.357, 5.5], [-7.273, -4.195, 5.5], [-5.82, -1.677, 5.5], [-4.367, 0.84, 5.5], [-2.913, 3.357, 5.5], [-10.18, 0.84, 5.5], [-4.367, -4.195, 5.5], [-2.913, -1.677, 5.5], [-1.46, 0.84, 5.5], [-4.367, 5.874, 5.5], [-10.267, 0.906, 14.644], [-5.883, 8.391, 14.701], [-7.238, 5.797, 14.574], [-8.64, 3.351, 14.586], [-11.586, 3.428, 14.616], [-14.459, 3.394, 14.668], [-8.743, 8.308, 14.645], [-13.116, 5.97, 14.564], [-11.636, -1.662, 14.585], [-10.07, 10.846, 14.646], [-7.316, 0.839, 14.582], [-8.937, 0.485, 16.99], [-11.759, -0.21, 16.983], [-4.069, 4.576, 16.988], [-6.956, 3.943, 16.967], [-9.754, 3.378, 17.001], [-12.406, 2.475, 17.016], [-7.399, 6.722, 17.061], [-10.189, 5.867, 14.828], [-12.72, 5.235, 17.053], [-7.841, 9.435, 16.992], [-10.52, 8.684, 17.006], [-10.7, 1.52, 19.12], [-6.208, 8.386, 19.12], [-5.679, 5.64, 19.12], [-8.454, 4.953, 19.12], [-11.228, 4.266, 19.12], [-14.003, 3.58, 19.12], [-8.982, 7.699, 19.12], [-11.757, 7.013, 19.12], [-10.171, -1.226, 19.12], [-9.511, 10.445, 19.12], [-7.925, 2.207, 19.12], [-9.048, 0.49, 21.158], [-11.823, -0.196, 21.158], [-4.028, 4.61, 21.158], [-6.802, 3.923, 21.158], [-9.577, 3.237, 21.158], [-12.351, 2.55, 21.158], [-7.331, 6.669, 21.158], [-10.105, 5.983, 21.158], [-12.88, 5.296, 21.158], [-7.859, 9.415, 21.158], [-10.634, 8.729, 21.158]]}, "work_of_adhesion_is_capped": "The calculated work to part is larger than the metal's own work of cohesion, so the work of adhesion is the latter. The work to part is the interface's, and a margin of under about 0.1 J/m² doesn't settle which would break first.", "notes_on_the_results": {"warnings": ["The first layer's atoms have moved sideways against one another by 1.0 Å in rms, so that layer has turned or rearranged under the rest of the film, and the results are for that structure. In PET-MAD this placing takes 2.65 J/m² to part, against a median of 2.65 for all 16.", "Relaxed from where they part, the two sides would give 3.38 J/m². The work to part is less, since a side lies lower when it's relaxed as it was first made."]}, "run_times": ["search of a film's placings with PET-MAD (116 atoms): 51 s on 16 vCPUs (Intel Xeon).", "r²SCAN+rVV10 relaxation of a slab, 6 runs (44 to 116 atoms): 40 to 2,615 s each on 16 vCPUs (AMD EPYC, Intel Xeon)."]}